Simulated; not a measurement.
{"material": "amorphous Al₁O₀.₆N₀.₆ on InP", "family": "amorphous insulators on silicon, germanium and other cubic channels", "design": {"channel": "InP", "host": "Al", "guest": "Al", "share": 0.5, "nitrogen": 0.5}, "what": "one periodic stack of amorphous Al₁O₀.₆N₀.₆ and InP(001), with two interfaces", "formula": "Al87In48N57O57P40", "method": "A stack is periodic, with two abrupt interfaces on InP(001), and has no native oxide, interlayer, hydrogen or fixed charge. Both of the channel's faces end in In. The insulator has just enough extra anions to take the electrons of the faces' cut bonds. The insulator was melted and quenched between the faces by the learned potential PET-MAD, with every mass set to 25 u, under restraints that keep the channel whole, its back bonds free of anions, the anions apart and the film unpolarised. Then r²SCAN relaxed it for up to about eight steps at one k-point, with the channel's inner planes held, and lined up the two sides by the potentials at their atoms. The insulator's edges are medians over 6 cells of the glass alone, which PET-MAD quenched and r²SCAN relaxed. They are from PBE0 with 1/ε∞ of exact exchange, in one snapshot of PET-MAD's zero-point and 300 K vibrations. The channel's edges are HSE06's at r²SCAN's lattice, with the valence edge raised as spin–orbit coupling raises r²SCAN's. The code is our DFT code, but for the channel's lattice and spin–orbit shift and the glass's ε∞, which are VASP's.", "check_against_measurements": {"summary": "This method failed its check, against internal photoemission from one group on 12 channels and photoemission from seven groups on silicon. Between channels, a change in the insulator's conduction edge over the channel's valence edge was 0.68 eV off (root mean square), where 0.5 was allowed and predicting no change gives 0.70. A change of insulator was 0.69 eV off for electrons, against 0.64, and 0.87 for holes, against 0.92. Without silica, both were about twice as far off as predicting no change. Against internal photoemission, the conduction edges of insulators other than silica lay 0.5 eV too low on silicon, on average, and 0.5 eV too high on germanium. Barriers for holes were 0.7 eV too high on average, and Al₂O₃'s and HfO₂'s on silicon 0.9 to 2.3 eV too high. Nine of the alloy channels weren't compared, SiGe among them. The channel's gap, which the barrier for electrons subtracts, is unchecked, as are the density, the permittivity and the bonds.", "properties": {}}, "caveats": ["The potential feels no long-range field, and it sets where the ions near the interface end up, and so the interface's dipole. Melting eight pairs again in r²SCAN moved their mean barriers by up to 0.7 eV, and the standard errors leave that out.", "A stack has a gap if r²SCAN gives it over 0.3 eV at its one k-point. The others are averaged in, and the mean is unsound if they are the majority.", "By our own rule, a cell is partly crystallised if its cations' strongest Bragg peak is over half a perfect crystal's. Glassy ones have 0.15 to 0.4 of it, and some lie between.", "The hybrid's gaps of these glasses can miss those of real films by about 2 eV either way. Silica's is 9.9 eV against a measured 8.9 (Afanas'ev and Stesmans, 2000)."], "against_photoemission": "This very pair wasn't compared. In the check's Al₂O₃ on InP, the insulator's conduction edge over the channel's valence edge is within 0.1 eV of one group's measured value, and the barrier for holes is 1.08 eV above what follows from that group's gap of the insulator. Nitrogen moves the valence edge, and this design may miss by another amount.", "this_stack": {"electron_barrier_ev": 1.47, "hole_barrier_ev": 1.899, "r2scan_gap_at_one_k_point_ev": 0.099}, "mean_of_all_stacks": {"electron_barrier_ev": 2.004, "hole_barrier_ev": 1.364, "percent_with_a_gap": 80.0}, "partly_crystallised": false, "strongest_bragg_peak_of_the_cations": 0.116, "mean_atom_of_the_channel_faces": {"bonds_to_insulator_anions": 2.062, "bonds_to_insulator_cations": 0.375, "bonds_along_the_face": 0.125, "share_with_under_four_bonds": 0.062}, "largest_force_left_ev_angstrom": 0.604, "quench_ps": 13.8, "structure_from_learned_potential": {"lattice_angstrom": [[11.81, 0.0, 0.0], [0.0, 11.81, 0.0], [0.0, 0.0, 33.873]], "sites_fractional": [["In", 0.0497, 0.0171, 0.434], ["In", 0.256, 0.2432, 0.432], ["In", 0.0658, 0.5607, 0.4402], ["In", 0.2369, 0.7346, 0.4378], ["In", 0.5177, 0.0065, 0.4331], ["In", 0.7485, 0.2219, 0.4369], ["In", 0.4645, 0.4634, 0.4348], ["In", 0.765, 0.7417, 0.4383], ["P", 0.1281, 0.3828, 0.3957], ["P", 0.3786, 0.1169, 0.3896], ["P", 0.137, 0.8731, 0.3871], ["P", 0.3771, 0.6194, 0.3919], ["P", 0.6315, 0.3727, 0.3953], ["P", 0.8895, 0.1218, 0.3928], ["P", 0.6364, 0.8731, 0.391], ["P", 0.8877, 0.6213, 0.3955], ["In", 0.0044, 0.2579, 0.3502], ["In", 0.2534, 0.0015, 0.3455], ["In", 0.9991, 0.7521, 0.3485], ["In", 0.2501, 0.4995, 0.3484], ["In", 0.5046, 0.2526, 0.3492], ["In", 0.755, 0.003, 0.3486], ["In", 0.5034, 0.7508, 0.3498], ["In", 0.7519, 0.502, 0.3508], ["P", 0.125, 0.125, 0.3051], ["P", 0.375, 0.375, 0.3051], ["P", 0.125, 0.625, 0.3051], ["P", 0.375, 0.875, 0.3051], ["P", 0.625, 0.125, 0.3051], ["P", 0.875, 0.375, 0.3051], ["P", 0.625, 0.625, 0.3051], ["P", 0.875, 0.875, 0.3051], ["In", 0.0, 0.0, 0.2615], ["In", 0.25, 0.25, 0.2615], ["In", 0.0, 0.5, 0.2615], ["In", 0.25, 0.75, 0.2615], ["In", 0.5, 0.0, 0.2615], ["In", 0.75, 0.25, 0.2615], ["In", 0.5, 0.5, 0.2615], ["In", 0.75, 0.75, 0.2615], ["P", 0.125, 0.375, 0.2179], ["P", 0.375, 0.125, 0.2179], ["P", 0.125, 0.875, 0.2179], ["P", 0.375, 0.625, 0.2179], ["P", 0.625, 0.375, 0.2179], ["P", 0.875, 0.125, 0.2179], ["P", 0.625, 0.875, 0.2179], ["P", 0.875, 0.625, 0.2179], ["In", 0.0, 0.25, 0.1743], ["In", 0.25, 0.0, 0.1743], ["In", 0.0, 0.75, 0.1743], ["In", 0.25, 0.5, 0.1743], ["In", 0.5, 0.25, 0.1743], ["In", 0.75, 0.0, 0.1743], ["In", 0.5, 0.75, 0.1743], ["In", 0.75, 0.5, 0.1743], ["P", 0.125, 0.125, 0.1307], ["P", 0.375, 0.375, 0.1307], ["P", 0.125, 0.625, 0.1307], ["P", 0.375, 0.875, 0.1307], ["P", 0.625, 0.125, 0.1307], ["P", 0.875, 0.375, 0.1307], ["P", 0.625, 0.625, 0.1307], ["P", 0.875, 0.875, 0.1307], ["In", 0.0007, 0.0023, 0.0857], ["In", 0.2453, 0.2556, 0.0892], ["In", 0.9986, 0.4997, 0.0864], ["In", 0.2453, 0.7577, 0.0872], ["In", 0.5057, 0.0004, 0.0857], ["In", 0.7538, 0.247, 0.0857], ["In", 0.4901, 0.5147, 0.0862], ["In", 0.742, 0.7574, 0.0843], ["P", 0.1273, 0.3773, 0.0419], ["P", 0.3828, 0.1473, 0.0473], ["P", 0.128, 0.8824, 0.0393], ["P", 0.3818, 0.6632, 0.041], ["P", 0.6168, 0.3745, 0.0472], ["P", 0.8907, 0.1317, 0.0377], ["P", 0.6268, 0.8867, 0.0377], ["P", 0.8797, 0.6268, 0.0397], ["In", 0.0413, 0.2323, 0.9926], ["In", 0.272, 0.0193, 0.0035], ["In", 0.9888, 0.7665, 0.995], ["In", 0.2507, 0.5261, 0.0089], ["In", 0.4588, 0.2981, 0.9984], ["In", 0.7789, 0.0003, 0.991], ["In", 0.4733, 0.8234, 0.9815], ["In", 0.7269, 0.5094, 0.0052], ["N", 0.1872, 0.7253, 0.7791], ["N", 0.6841, 0.3043, 0.7408], ["Al", 0.5393, 0.8543, 0.7282], ["O", 0.0919, 0.1832, 0.739], ["Al", 0.789, 0.7876, 0.8521], ["N", 0.7854, 0.08, 0.7067], ["N", 0.7591, 0.2263, 0.9037], ["N", 0.6023, 0.5885, 0.6325], ["N", 0.0337, 0.2511, 0.9288], ["O", 0.8899, 0.0152, 0.9346], ["O", 0.9272, 0.7373, 0.4928], ["O", 0.5415, 0.1773, 0.7001], ["O", 0.8249, 0.8321, 0.9722], ["Al", 0.0474, 0.4096, 0.7009], ["N", 0.3463, 0.5849, 0.7462], ["O", 0.2876, 0.0533, 0.7384], ["N", 0.1458, 0.0011, 0.6782], ["O", 0.3226, 0.7894, 0.9438], ["Al", 0.7748, 0.239, 0.6123], ["Al", 0.273, 0.0333, 0.8637], ["N", 0.496, 0.2222, 0.9384], ["Al", 0.6522, 0.2536, 0.9445], ["N", 0.9742, 0.1151, 0.8614], ["Al", 0.9633, 0.2344, 0.8305], ["Al", 0.4021, 0.0222, 0.5305], ["N", 0.8497, 0.4634, 0.5396], ["O", 0.6588, 0.1137, 0.9678], ["O", 0.1443, 0.8729, 0.4714], ["N", 0.7918, 0.462, 0.7878], ["N", 0.6118, 0.1388, 0.4624], ["O", 0.5981, 0.9795, 0.7596], ["N", 0.2689, 0.4981, 0.5271], ["Al", 0.7084, 0.7553, 0.9453], ["Al", 0.7666, 0.3274, 0.5267], ["N", 0.931, 0.6845, 0.7407], ["O", 0.6432, 0.2653, 0.8311], ["N", 0.3081, 0.5521, 0.8218], ["Al", 0.8699, 0.0718, 0.5127], ["Al", 0.3663, 0.7151, 0.9008], ["O", 0.3374, 0.0125, 0.8194], ["O", 0.5827, 0.7884, 0.5515], ["O", 0.1458, 0.382, 0.8627], ["Al", 0.3618, 0.6223, 0.5136], ["Al", 0.4896, 0.0818, 0.646], ["O", 0.1107, 0.136, 0.6024], ["Al", 0.501, 0.2976, 0.8154], ["Al", 0.6657, 0.1466, 0.8679], ["O", 0.0494, 0.5416, 0.8007], ["Al", 0.7753, 0.4352, 0.7349], ["O", 0.4658, 0.7866, 0.7733], ["N", 0.7382, 0.8775, 0.6255], ["Al", 0.2545, 0.7267, 0.67], ["O", 0.056, 0.6412, 0.5622], ["Al", 0.5461, 0.5183, 0.9472], ["Al", 0.7261, 0.7997, 0.5326], ["Al", 0.202, 0.1146, 0.6445], ["Al", 0.9622, 0.2494, 0.7567], ["N", 0.724, 0.2976, 0.6577], ["N", 0.8262, 0.6565, 0.8276], ["Al", 0.9882, 0.6493, 0.6873], ["O", 0.257, 0.0334, 0.5144], ["N", 0.8642, 0.1896, 0.7908], ["Al", 0.308, 0.9651, 0.6925], ["Al", 0.1215, 0.5131, 0.5422], ["Al", 0.351, 0.1099, 0.7823], ["N", 0.4149, 0.3474, 0.8568], ["Al", 0.1343, 0.0426, 0.7302], ["Al", 0.1873, 0.838, 0.9195], ["O", 0.1268, 0.1551, 0.4651], ["N", 0.7269, 0.4992, 0.8782], ["Al", 0.1458, 0.136, 0.5176], ["O", 0.8324, 0.9445, 0.7856], ["Al", 0.2454, 0.8763, 0.5147], ["N", 0.2275, 0.2688, 0.6435], ["Al", 0.3196, 0.4839, 0.707], ["N", 0.7446, 0.9848, 0.5345], ["Al", 0.5576, 0.4672, 0.5222], ["N", 0.4866, 0.2295, 0.625], ["Al", 0.5223, 0.2457, 0.4901], ["N", 0.5921, 0.8551, 0.9346], ["Al", 0.7845, 0.2397, 0.7022], ["O", 0.669, 0.7844, 0.7211], ["N", 0.4203, 0.4637, 0.9782], ["N", 0.4987, 0.1453, 0.534], ["O", 0.4854, 0.7887, 0.6202], ["Al", 0.5264, 0.7472, 0.821], ["Al", 0.9358, 0.4205, 0.587], ["O", 0.6232, 0.5601, 0.554], ["O", 0.1163, 0.8473, 0.5421], ["Al", 0.7893, 0.3658, 0.8817], ["O", 0.4807, 0.5544, 0.4885], ["Al", 0.3226, 0.351, 0.5182], ["N", 0.4971, 0.9518, 0.4929], ["N", 0.8053, 0.7369, 0.9043], ["N", 0.1848, 0.978, 0.9014], ["N", 0.5447, 0.5877, 0.8216], ["Al", 0.8499, 0.5995, 0.8829], ["O", 0.42, 0.9942, 0.9689], ["O", 0.3876, 0.4467, 0.6193], ["Al", 0.3693, 0.4954, 0.5726], ["Al", 0.0273, 0.4613, 0.8453], ["O", 0.1748, 0.1261, 0.9705], ["Al", 0.7059, 0.5472, 0.8263], ["Al", 0.8073, 0.7523, 0.7094], ["Al", 0.5533, 0.6709, 0.5868], ["N", 0.8173, 0.7032, 0.5646], ["O", 0.4759, 0.1919, 0.7773], ["O", 0.641, 0.6272, 0.9657], ["Al", 0.4681, 0.5372, 0.6531], ["Al", 0.1702, 0.2953, 0.764], ["Al", 0.0977, 0.7701, 0.5874], ["Al", 0.2237, 0.6842, 0.8311], ["Al", 0.9664, 0.134, 0.591], ["N", 0.645, 0.8427, 0.8359], ["N", 0.1815, 0.4238, 0.7335], ["O", 0.827, 0.2122, 0.4958], ["N", 0.213, 0.7162, 0.8824], ["O", 0.9162, 0.276, 0.5979], ["Al", 0.5655, 0.889, 0.8828], ["O", 0.2323, 0.7687, 0.6163], ["N", 0.0445, 0.7803, 0.9356], ["O", 0.9135, 0.3581, 0.8532], ["Al", 0.0415, 0.8786, 0.6673], ["O", 0.7305, 0.0536, 0.8365], ["Al", 0.6139, 0.0499, 0.51], ["O", 0.8916, 0.895, 0.8621], ["Al", 0.6281, 0.0579, 0.7154], ["O", 0.8475, 0.6829, 0.6606], ["N", 0.8352, 0.0837, 0.6154], ["N", 0.6909, 0.2645, 0.5685], ["N", 0.9941, 0.8371, 0.6178], ["Al", 0.3638, 0.7831, 0.5905], ["Al", 0.3829, 0.2633, 0.9053], ["Al", 0.0974, 0.6378, 0.9146], ["Al", 0.5176, 0.8009, 0.5013], ["Al", 0.9122, 0.149, 0.9096], ["Al", 0.332, 0.7412, 0.7504], ["N", 0.9135, 0.3385, 0.7169], ["N", 0.8964, 0.8873, 0.694], ["O", 0.4468, 0.7965, 0.8652], ["O", 0.6349, 0.3606, 0.4957], ["Al", 0.8814, 0.021, 0.8328], ["N", 0.4051, 0.6453, 0.5666], ["O", 0.0524, 0.3114, 0.7957], ["Al", 0.5308, 0.0633, 0.9437], ["O", 0.0277, 0.5196, 0.6706], ["O", 0.5615, 0.0469, 0.8892], ["Al", 0.3696, 0.3185, 0.6446], ["Al", 0.6859, 0.9537, 0.8003], ["Al", 0.5759, 0.2924, 0.664], ["N", 0.997, 0.5436, 0.8899], ["O", 0.6524, 0.4029, 0.9548], ["Al", 0.9078, 0.8634, 0.9172], ["Al", 0.9319, 0.6215, 0.528], ["Al", 0.3238, 0.4889, 0.9366], ["O", 0.3503, 0.8971, 0.5571], ["Al", 0.8535, 0.7745, 0.6142], ["N", 0.0872, 0.4136, 0.5802], ["Al", 0.0671, 0.7814, 0.7464], ["Al", 0.7484, 0.2963, 0.7912], ["O", 0.2678, 0.2387, 0.7968], ["Al", 0.1209, 0.3912, 0.9175], ["Al", 0.7218, 0.0003, 0.5896], ["N", 0.2694, 0.1775, 0.8814], ["N", 0.5441, 0.9607, 0.6832], ["N", 0.4542, 0.3854, 0.6904], ["Al", 0.5245, 0.2978, 0.7373], ["O", 0.275, 0.3526, 0.9248], ["O", 0.7451, 0.544, 0.7044], ["O", 0.034, 0.5317, 0.499], ["N", 0.3455, 0.7616, 0.4903], ["Al", 0.8175, 0.9843, 0.6598], ["Al", 0.7614, 0.5543, 0.5714], ["N", 0.4543, 0.3756, 0.548], ["N", 0.6644, 0.7614, 0.4841], ["O", 0.4879, 0.3992, 0.7766], ["O", 0.0417, 0.9431, 0.7527], ["Al", 0.4378, 0.5384, 0.7847], ["N", 0.4323, 0.5699, 0.9073], ["N", 0.1741, 0.532, 0.9466], ["O", 0.5755, 0.0157, 0.6077], ["N", 0.3876, 0.3161, 0.4683], ["Al", 0.1599, 0.2875, 0.5942], ["Al", 0.262, 0.2978, 0.8466], ["Al", 0.5872, 0.8829, 0.6381], ["Al", 0.2011, 0.5534, 0.7737], ["Al", 0.1537, 0.1264, 0.9179], ["Al", 0.4307, 0.5105, 0.8572], ["O", 0.2211, 0.2522, 0.5405], ["Al", 0.8843, 0.9773, 0.738], ["N", 0.3292, 0.592, 0.6688], ["O", 0.9994, 0.1109, 0.539], ["O", 0.3431, 0.0465, 0.6495], ["Al", 0.0197, 0.8498, 0.5001], ["O", 0.9415, 0.9709, 0.4821], ["Al", 0.9034, 0.5938, 0.7862], ["N", 0.3452, 0.8215, 0.7044], ["Al", 0.7419, 0.5575, 0.6541], ["Al", 0.5356, 0.2525, 0.5732], ["N", 0.1083, 0.7517, 0.6922], ["O", 0.8271, 0.4988, 0.6153]]}, "structure_after_r2scan": {"lattice_angstrom": [[11.81, 0.0, 0.0], [0.0, 11.81, 0.0], [0.0, 0.0, 33.873]], "sites_fractional": [["In", 0.0394, 0.0068, 0.4355], ["In", 0.2454, 0.2334, 0.4337], ["In", 0.058, 0.5544, 0.4423], ["In", 0.2284, 0.7233, 0.4392], ["In", 0.5049, 0.9925, 0.4342], ["In", 0.7361, 0.2089, 0.4383], ["In", 0.455, 0.4515, 0.4376], ["In", 0.7499, 0.7345, 0.4396], ["P", 0.1232, 0.3775, 0.397], ["P", 0.3719, 0.1113, 0.3908], ["P", 0.1347, 0.8681, 0.3886], ["P", 0.3752, 0.6128, 0.3939], ["P", 0.6259, 0.3668, 0.398], ["P", 0.8834, 0.1166, 0.3942], ["P", 0.631, 0.8685, 0.3916], ["P", 0.8812, 0.6185, 0.3972], ["In", 0.0001, 0.2532, 0.351], ["In", 0.248, 0.9966, 0.3458], ["In", 0.9949, 0.7481, 0.3496], ["In", 0.2469, 0.4957, 0.3495], ["In", 0.5002, 0.2483, 0.3502], ["In", 0.7511, 0.999, 0.3491], ["In", 0.4989, 0.7452, 0.3502], ["In", 0.7481, 0.4983, 0.3518], ["P", 0.125, 0.125, 0.3051], ["P", 0.375, 0.375, 0.3051], ["P", 0.125, 0.625, 0.3051], ["P", 0.375, 0.875, 0.3051], ["P", 0.625, 0.125, 0.3051], ["P", 0.875, 0.375, 0.3051], ["P", 0.625, 0.625, 0.3051], ["P", 0.875, 0.875, 0.3051], ["In", 0.0, 0.0, 0.2615], ["In", 0.25, 0.25, 0.2615], ["In", 0.0, 0.5, 0.2615], ["In", 0.25, 0.75, 0.2615], ["In", 0.5, 0.0, 0.2615], ["In", 0.75, 0.25, 0.2615], ["In", 0.5, 0.5, 0.2615], ["In", 0.75, 0.75, 0.2615], ["P", 0.125, 0.375, 0.2179], ["P", 0.375, 0.125, 0.2179], ["P", 0.125, 0.875, 0.2179], ["P", 0.375, 0.625, 0.2179], ["P", 0.625, 0.375, 0.2179], ["P", 0.875, 0.125, 0.2179], ["P", 0.625, 0.875, 0.2179], ["P", 0.875, 0.625, 0.2179], ["In", 0.0, 0.25, 0.1743], ["In", 0.25, 0.0, 0.1743], ["In", 0.0, 0.75, 0.1743], ["In", 0.25, 0.5, 0.1743], ["In", 0.5, 0.25, 0.1743], ["In", 0.75, 0.0, 0.1743], ["In", 0.5, 0.75, 0.1743], ["In", 0.75, 0.5, 0.1743], ["P", 0.125, 0.125, 0.1307], ["P", 0.375, 0.375, 0.1307], ["P", 0.125, 0.625, 0.1307], ["P", 0.375, 0.875, 0.1307], ["P", 0.625, 0.125, 0.1307], ["P", 0.875, 0.375, 0.1307], ["P", 0.625, 0.625, 0.1307], ["P", 0.875, 0.875, 0.1307], ["In", 0.0003, 0.0008, 0.0862], ["In", 0.245, 0.2549, 0.0897], ["In", 0.9987, 0.4979, 0.0868], ["In", 0.2452, 0.7564, 0.0875], ["In", 0.5067, 0.9981, 0.0864], ["In", 0.7532, 0.2463, 0.0865], ["In", 0.4917, 0.5115, 0.0866], ["In", 0.7423, 0.7549, 0.0849], ["P", 0.1241, 0.3722, 0.042], ["P", 0.38, 0.1416, 0.0486], ["P", 0.1214, 0.8745, 0.0397], ["P", 0.3796, 0.658, 0.0404], ["P", 0.6102, 0.3657, 0.0473], ["P", 0.8833, 0.1254, 0.0383], ["P", 0.6219, 0.8784, 0.0388], ["P", 0.8728, 0.6179, 0.04], ["In", 0.0365, 0.2209, 0.9954], ["In", 0.2666, 0.0098, 0.007], ["In", 0.9793, 0.7576, 0.9962], ["In", 0.2483, 0.5185, 0.0087], ["In", 0.4514, 0.288, 0.9987], ["In", 0.7716, 0.9877, 0.9931], ["In", 0.4627, 0.807, 0.9838], ["In", 0.7171, 0.5024, 0.0056], ["N", 0.1704, 0.7066, 0.7793], ["N", 0.6699, 0.2839, 0.7431], ["Al", 0.5284, 0.8382, 0.7311], ["O", 0.0736, 0.1631, 0.7423], ["Al", 0.7776, 0.776, 0.8522], ["N", 0.769, 0.0606, 0.7091], ["N", 0.7485, 0.2122, 0.9048], ["N", 0.5814, 0.5735, 0.6371], ["N", 0.0257, 0.2347, 0.9313], ["O", 0.8812, 0.0001, 0.9359], ["O", 0.9111, 0.7255, 0.4958], ["O", 0.5249, 0.1585, 0.7005], ["O", 0.8139, 0.8185, 0.9746], ["Al", 0.0352, 0.3824, 0.6999], ["N", 0.3319, 0.5708, 0.743], ["O", 0.2691, 0.0352, 0.741], ["N", 0.1279, 0.9834, 0.6806], ["O", 0.3122, 0.7707, 0.9442], ["Al", 0.758, 0.2198, 0.6141], ["Al", 0.2603, 0.0169, 0.8659], ["N", 0.4868, 0.204, 0.9398], ["Al", 0.6418, 0.2371, 0.9457], ["N", 0.9639, 0.1006, 0.8629], ["Al", 0.9487, 0.2215, 0.8331], ["Al", 0.3861, 0.0067, 0.5318], ["N", 0.8326, 0.4448, 0.5414], ["O", 0.6508, 0.0989, 0.9693], ["O", 0.1298, 0.8584, 0.4741], ["N", 0.7786, 0.4436, 0.7895], ["N", 0.6006, 0.1229, 0.4643], ["O", 0.5817, 0.9647, 0.7621], ["N", 0.2511, 0.4826, 0.5306], ["Al", 0.6982, 0.7483, 0.9467], ["Al", 0.7475, 0.3103, 0.529], ["N", 0.9155, 0.6639, 0.742], ["O", 0.6249, 0.2485, 0.8323], ["N", 0.2966, 0.5394, 0.8178], ["Al", 0.8547, 0.0567, 0.5142], ["Al", 0.3534, 0.6976, 0.901], ["O", 0.3245, 0.9953, 0.8216], ["O", 0.567, 0.771, 0.5542], ["O", 0.1358, 0.3703, 0.8657], ["Al", 0.3434, 0.6063, 0.5164], ["Al", 0.4727, 0.0681, 0.6492], ["O", 0.0929, 0.1215, 0.6062], ["Al", 0.484, 0.2819, 0.8159], ["Al", 0.6517, 0.1331, 0.8695], ["O", 0.0365, 0.5256, 0.8033], ["Al", 0.7623, 0.4147, 0.7363], ["O", 0.4489, 0.7683, 0.7747], ["N", 0.7207, 0.8592, 0.6281], ["Al", 0.235, 0.7128, 0.6726], ["O", 0.0394, 0.6248, 0.5645], ["Al", 0.5393, 0.5043, 0.9455], ["Al", 0.7095, 0.7825, 0.5341], ["Al", 0.1826, 0.1006, 0.6479], ["Al", 0.9447, 0.2316, 0.7592], ["N", 0.7065, 0.2768, 0.6596], ["N", 0.8111, 0.6422, 0.8286], ["Al", 0.9713, 0.6287, 0.6883], ["O", 0.2406, 0.0182, 0.5171], ["N", 0.8485, 0.174, 0.7944], ["Al", 0.2902, 0.9494, 0.6945], ["Al", 0.1028, 0.496, 0.5443], ["Al", 0.3356, 0.0914, 0.784], ["N", 0.3993, 0.3326, 0.8576], ["Al", 0.1162, 0.0232, 0.7324], ["Al", 0.1772, 0.8213, 0.9208], ["O", 0.116, 0.1447, 0.4675], ["N", 0.7115, 0.4869, 0.8798], ["Al", 0.1312, 0.1222, 0.5195], ["O", 0.8165, 0.9299, 0.7873], ["Al", 0.229, 0.8607, 0.5169], ["N", 0.2038, 0.2579, 0.6489], ["Al", 0.3014, 0.4456, 0.7107], ["N", 0.7292, 0.9677, 0.5368], ["Al", 0.5369, 0.4499, 0.5266], ["N", 0.4649, 0.2152, 0.6266], ["Al", 0.5079, 0.2273, 0.4904], ["N", 0.5813, 0.8506, 0.937], ["Al", 0.7682, 0.2195, 0.7035], ["O", 0.6564, 0.7645, 0.7267], ["N", 0.4145, 0.4536, 0.9779], ["N", 0.482, 0.1303, 0.5353], ["O", 0.4663, 0.7729, 0.6233], ["Al", 0.5139, 0.732, 0.8223], ["Al", 0.9166, 0.4022, 0.5881], ["O", 0.6056, 0.5412, 0.5586], ["O", 0.1001, 0.8326, 0.545], ["Al", 0.7774, 0.3549, 0.8851], ["O", 0.4629, 0.5375, 0.4927], ["Al", 0.3072, 0.336, 0.5216], ["N", 0.4817, 0.9361, 0.4946], ["N", 0.7922, 0.7285, 0.9049], ["N", 0.1762, 0.9633, 0.9048], ["N", 0.5318, 0.5723, 0.8213], ["Al", 0.8337, 0.5898, 0.8837], ["O", 0.4123, 0.9783, 0.973], ["O", 0.355, 0.4435, 0.626], ["Al", 0.3469, 0.4813, 0.5766], ["Al", 0.0141, 0.4477, 0.8487], ["O", 0.1685, 0.1146, 0.9737], ["Al", 0.6924, 0.5317, 0.8272], ["Al", 0.7927, 0.735, 0.7114], ["Al", 0.5355, 0.6536, 0.5893], ["N", 0.8002, 0.6858, 0.5666], ["O", 0.4586, 0.1755, 0.7781], ["O", 0.6307, 0.6162, 0.9651], ["Al", 0.4542, 0.5178, 0.6588], ["Al", 0.1529, 0.2738, 0.7668], ["Al", 0.0807, 0.7525, 0.5891], ["Al", 0.2064, 0.6671, 0.8311], ["Al", 0.9495, 0.1163, 0.5929], ["N", 0.6317, 0.8276, 0.8373], ["N", 0.1655, 0.4018, 0.7363], ["O", 0.8103, 0.197, 0.4987], ["N", 0.2008, 0.6989, 0.8825], ["O", 0.8993, 0.2581, 0.6005], ["Al", 0.5533, 0.875, 0.8841], ["O", 0.2167, 0.7461, 0.6194], ["N", 0.0343, 0.7656, 0.9367], ["O", 0.9018, 0.3446, 0.8567], ["Al", 0.024, 0.86, 0.6688], ["O", 0.7172, 0.0383, 0.839], ["Al", 0.599, 0.0336, 0.5116], ["O", 0.8819, 0.8821, 0.8621], ["Al", 0.6121, 0.0402, 0.7172], ["O", 0.8298, 0.6635, 0.6631], ["N", 0.819, 0.0653, 0.6181], ["N", 0.6728, 0.2471, 0.5712], ["N", 0.9768, 0.8173, 0.6201], ["Al", 0.3472, 0.7677, 0.5923], ["Al", 0.3737, 0.2446, 0.9065], ["Al", 0.0844, 0.6215, 0.9157], ["Al", 0.5014, 0.7845, 0.503], ["Al", 0.9031, 0.1341, 0.9111], ["Al", 0.313, 0.7289, 0.7517], ["N", 0.8987, 0.3178, 0.7182], ["N", 0.8798, 0.8684, 0.696], ["O", 0.4366, 0.7798, 0.8669], ["O", 0.6139, 0.3442, 0.4999], ["Al", 0.8686, 0.0106, 0.8333], ["N", 0.3869, 0.6291, 0.5701], ["O", 0.0367, 0.2955, 0.798], ["Al", 0.5244, 0.0409, 0.9456], ["O", 0.0167, 0.4996, 0.6733], ["O", 0.5473, 0.0322, 0.8899], ["Al", 0.3486, 0.3034, 0.6455], ["Al", 0.6715, 0.9404, 0.8024], ["Al", 0.5586, 0.2748, 0.6641], ["N", 0.9789, 0.5353, 0.8911], ["O", 0.6437, 0.3876, 0.9552], ["Al", 0.8993, 0.8506, 0.9167], ["Al", 0.917, 0.608, 0.5294], ["Al", 0.3154, 0.4716, 0.9365], ["O", 0.3342, 0.8836, 0.5601], ["Al", 0.8359, 0.7561, 0.6156], ["N", 0.0683, 0.3995, 0.5835], ["Al", 0.0485, 0.7628, 0.7473], ["Al", 0.7323, 0.279, 0.7933], ["O", 0.2517, 0.2188, 0.7992], ["Al", 0.1167, 0.3698, 0.9206], ["Al", 0.7052, 0.9834, 0.5915], ["N", 0.2574, 0.1616, 0.8833], ["N", 0.5276, 0.9405, 0.6866], ["N", 0.4372, 0.3666, 0.6928], ["Al", 0.5114, 0.2782, 0.7383], ["O", 0.2683, 0.3325, 0.9283], ["O", 0.7248, 0.5206, 0.7061], ["O", 0.0173, 0.5178, 0.5007], ["N", 0.3306, 0.7462, 0.494], ["Al", 0.8004, 0.9652, 0.6616], ["Al", 0.7464, 0.5374, 0.5723], ["N", 0.4333, 0.3627, 0.5546], ["N", 0.6477, 0.743, 0.4861], ["O", 0.4716, 0.3831, 0.7766], ["O", 0.0243, 0.9237, 0.755], ["Al", 0.4303, 0.526, 0.7823], ["N", 0.4202, 0.5532, 0.9061], ["N", 0.1649, 0.5143, 0.9464], ["O", 0.5608, 0.0026, 0.6119], ["N", 0.3749, 0.3033, 0.472], ["Al", 0.1394, 0.2726, 0.5965], ["Al", 0.2473, 0.2807, 0.8485], ["Al", 0.569, 0.8671, 0.64], ["Al", 0.179, 0.5357, 0.7739], ["Al", 0.1459, 0.111, 0.9215], ["Al", 0.4172, 0.4947, 0.8556], ["O", 0.205, 0.2365, 0.5447], ["Al", 0.8675, 0.9582, 0.7395], ["N", 0.3166, 0.5747, 0.681], ["O", 0.9845, 0.0948, 0.5414], ["O", 0.3254, 0.0367, 0.6535], ["Al", 0.005, 0.8368, 0.5019], ["O", 0.9275, 0.9581, 0.4834], ["Al", 0.888, 0.5757, 0.7876], ["N", 0.3234, 0.8058, 0.706], ["Al", 0.7235, 0.5396, 0.6559], ["Al", 0.5175, 0.2361, 0.5746], ["N", 0.0897, 0.7326, 0.694], ["O", 0.808, 0.4817, 0.6172]]}, "definitions": "The barrier for holes is the channel's valence edge less the insulator's, and that for electrons is the insulator's conduction edge less the channel's. By our own rule, the glass's valence edge passes over one filled level for every 20 anions, which in oxides usually puts it 0.2 to 0.7 eV under the highest, and with nitrogen can put it further. Its conduction edge passes over up to as many empty levels that are spread over fewer than ten atoms.", "run_times": ["r²SCAN and HSE06 on the channel's crystal in our DFT code (8 atoms): 28 s on 16 vCPUs (AMD EPYC).", "melt, quench and vibrations of the glass with PET-MAD, 6 runs (132 atoms): 2,852 to 2,933 s each on 4 vCPUs (AMD EPYC).", "r²SCAN relaxation of the glass in our DFT code, 6 runs (132 atoms): 133 to 817 s each on 16 vCPUs (AMD EPYC, Intel Xeon).", "levels of the glass in our DFT code, once with HSE06 and twice with dielectric-dependent PBE0, 6 runs (132 atoms): 118 to 254 s each on 16 vCPUs (AMD EPYC, Intel Xeon).", "melt and quench of the insulator on the channel with PET-MAD, 10 runs (289 atoms): 719 to 1,410 s each on 16 vCPUs (AMD EPYC, Intel Xeon).", "r²SCAN relaxation of the stack in our DFT code, 10 runs (289 atoms): 166 to 870 s each on 16 vCPUs (AMD EPYC, Intel Xeon)."]}